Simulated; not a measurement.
{"formula": "BiSbTeSe2", "space_group": "R3m", "property": "relaxed structure and ground state", "method": {"name": "r²SCAN+D3", "program": "dft", "in_general": "The crystal is relaxed with density functional theory in a plane-wave PAW code, using r²SCAN+D3, with spin. That is r²SCAN, a meta-GGA functional, with the D3(BJ) correction for dispersion forces. DFT starts from a learned potential's guess (PET-MAD or PET-OMat) where that lies near the starting structure, and from the starting structure too where the guess goes far. A few collinear magnetic orders are tried wherever a moment survives, and the relaxation keeps the starting symmetry unless such an order lowers it. All this is at 0 K, for perfectly ordered crystals, without zero-point energy, spin–orbit coupling or a Hubbard U. D3 adds an attraction between pairs of atoms, whose strength goes by their elements and their numbers of neighbours. It is used with Becke–Johnson damping and without its three-body term. D4 has one, but its pair terms differ too, since they depend on charges and have other fitted numbers. In the binding between layers, chains or molecules, that difference outweighed the triples in about half of 38 crystals that we compared. For some elements the pairs' strength can change abruptly with the number of neighbours, which put steps of up to 75 meV per atom in the energies of their measured crystals as we scaled the cells. Such steps turned up with Cr, Mn, Fe, Co, Ni, Ge, Mo, Tc, Ru, Pd, In, Sn, W, Re, Tl and Pb, though seldom with some of them.", "caveats": ["Spin–orbit coupling, which is left out, may narrow or close this gap. In our tests on 266 insulators with bismuth, pooled over methods from PBE and r²SCAN to hybrids and G₀W₀, it took 0.45 eV off the gap in the median, and up to 1.7.", "The real crystal has Bi and Sb mixed on one site, and Te and Se on another. This is an ordered model of it, with one element in each plane."]}, "structure": {"cell": {"a": 4.171, "c": 29.808}, "sites": [["Bi", "3a", 0, 0, 0], ["Sb", "3a", 0, 0, 0.2085], ["Te", "3a", 0, 0, 0.8171], ["Se", "3a", 0, 0, 0.3853], ["Se", "3a", 0, 0, 0.6035]], "relaxed_in": "r²SCAN+D3", "starting_structure": "a calculated one, made by putting other elements into a structure from the Materials Project or the Crystallography Open Database and relaxing it with the learned potential PET-OMat", "before_relaxation": {"space_group": "R3m", "cell": {"a": 4.245, "c": 30.611}, "sites": [["Bi", "3a", 0, 0, 0], ["Sb", "3a", 0, 0, 0.2125], ["Te", "3a", 0, 0, 0.8232], ["Se", "3a", 0, 0, 0.3838], ["Se", "3a", 0, 0, 0.6046]]}}, "values": {"volume_Å3_per_atom": 29.94, "density_g_per_cm3": 6.84, "formation_energy_eV_per_atom": -0.32, "band_gap_eV": 0.6, "least_direct_gap_eV": 0.6, "magnetic_order": "none"}, "notes_on_the_results": {"notes": ["Relaxed BiSbTeSe₂: space group R3m, 5 atoms in the primitive cell, 29.94 Å³ per atom, 6.84 g/cm³", "Neighbours: Bi has 6 Se (3 at 2.86 and 3 at 3.06 Å) [BiSe₆ octahedron, angles 86 to 93°]. Sb has 3 Te at 2.96 Å and 3 Se at 3.03 Å [SbTe₃Se₃ octahedron]. Te has 3 Sb at 2.96 Å. Se1 has 3 Bi at 2.86 Å. Se2 has 3 Sb at 3.03 Å and 3 Bi at 3.06 Å.", "The strongest bonds, judged by their lengths, form layers, and the shortest contact between those is Te–Se at 3.80 Å.", "Formation energy: −0.320 eV per atom, from rhombohedral Bi (space group R-3m), rhombohedral Sb (space group R-3m), trigonal Te (space group P3_121) and trigonal Se (space group P3_121).", "Magnetism: no moments survive from a start with parallel spins.", "Band gap (r²SCAN+D3): 0.60 eV, direct, at Γ. Spin–orbit coupling, which is left out, may narrow or close this gap. In our tests on 266 insulators with bismuth, pooled over methods from PBE and r²SCAN to hybrids and G₀W₀, it took 0.45 eV off the gap in the median, and up to 1.7."]}, "run_times": {"this_calculation": ["r²SCAN+D3 single point (5 atoms, 100 k-points, spin-polarised): 13 s on 4 vCPUs (AMD EPYC).", "r²SCAN+D3 relaxation, 2 runs (5 atoms): 17 s (121 k-points, 7 steps) and 28 s (338 k-points, 6 steps) on 4 vCPUs (AMD EPYC).", "r²SCAN+D3 single point with band energies, 2 runs (5 atoms, 200 k-points): 7 s (bands at 3 k-points) and 14 s (bands at 88 k-points) on 4 vCPUs (AMD EPYC).", "s-dftd3, D3 dispersion energies at several volumes (5 atoms): 1 s on 4 vCPUs (Intel Xeon).", "Together these used 5.3 vCPU-minutes."]}}